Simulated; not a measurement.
{"formula": "Rb2AgCuCl6", "space_group": "I4/mmm", "property": "altermagnetism and spin splitting", "method": {"name": "r²SCAN+U+rVV10 (U = 3 eV on Cu)", "program": "dft", "known_error": "Its classing of a given order agreed with a second analysis for all 137 antiferromagnets in our tests, so it is as sure as the calculated order and structure."}, "notes": ["These values belong to the calculated collinear order, which may well not be the real one, and another order would have others.", "The remaining notes are on the crystal's structure and ground state.", "r²SCAN+U+rVV10 can choose the wrong magnetic order, or give one to a crystal that really has none."], "caution": "The crystal's structure or ground state is in some doubt; see the notes after the results.", "structure": {"cell": {"a": 6.956, "c": 10.167}, "sites": [["Rb", "4d", 0, 0.5, 0.25], ["Ag", "2a", 0, 0, 0], ["Cu", "2b", 0, 0, 0.5], ["Cl", "4e", 0, 0, 0.2382], ["Cl", "8h", 0.2671, 0.2671, 0]], "relaxed_in": "r²SCAN+U+rVV10 (U = 3 eV on Cu)", "starting_structure": "a calculated one from the Alexandria database"}, "values": {"is_altermagnet": false, "largest_spin_moment_within_a_sphere_μB": 0.32}, "ground_state": {"method": "r²SCAN+U+rVV10", "program": "dft", "energy_above_hull_meV_per_atom": 9, "magnetic_order": "antiferromagnetic"}, "notes_on_the_results": {"notes": ["In the calculated order, spins are opposed in all of the Cu–Cu pairs at 6.96 Å and in half at 7.07 Å. The real crystal's pattern can be another.", "It isn't an altermagnet, since a translation takes one spin's atoms to the other's, which makes the two spins' bands the same at every k-point. None of the orders that were searched is one.", "The remaining notes are on the crystal's structure and ground state.", "In its magnetic order, a distortion strains the crystal by up to 1.2% and shifts atoms by up to 0.06 Å, which is averaged out in the structure that is given.", "The crystal comes out as a metal with its U, which suits insulators: a U favours moments, and an order of charges or orbitals that would open a gap can be missed."]}}